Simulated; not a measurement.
{"formula": "ZrCu2P2", "space_group": "P-3m1", "property": "optical response and colour of a metal", "method": {"name": "r²SCAN", "program": "dft", "known_error": "In our tests on 21 metals, its reflectance near 633 nm missed the measured one by 4 percentage points in the median, but by 19 to 28 in copper, TiN and AuAl₂, and in an earlier test by 38 in VN."}, "notes": ["The spectrum is that of independent particles, without local fields or spin–orbit coupling. The free electrons' damping isn't calculated, but taken as 0.1 eV. The transitions between bands are smeared by 0.1 eV, and their lifetimes, which would smooth peaks and dips, are left out.", "A reflectance is a flat surface's at normal incidence, and the colour is that of its mirror reflection in daylight. They and ε are means over polarisations. The film is free-standing and has that mean ε, and the sunlight is AM1.5G. The sphere is far smaller than the wavelength, and a value for a range is a mean over photon energy. The dip is the lowest clear local minimum from 390 to 750 nm, and its place is only rough.", "r²SCAN puts the filled d bands of Cu too high, so any transitions from them begin too low, in a true metal by some tenths of an eV.", "The lowest plasmon is taken as the first energy at which ε₁ rises through zero with an ε₂ under 2, or under 5 if that zero is sharp. The strongest peak of energy loss can lie far higher. Over 8 eV ε₁ often grazes zero, so the plasmon can be many eV wide, and another zero could have counted. Its energy hasn't been tested against measurement."], "values": {"unscreened_plasma_energy_of_free_electrons_eV": 2.74, "least_unscreened_plasma_energy_over_polarisations_eV": 2.48, "polarisation_of_plasmon_and_onset": "along c", "lowest_plasmon_eV": 19.11, "interband_onset_eV": null, "reflectance_percent": {"450 nm": 48, "550 nm": 45, "633 nm": 43, "650 nm": 43}, "permittivity_at_633_nm": {"ε1": 9.5, "ε2": 15}, "dip_in_reflectance": {"wavelength_nm": 650, "reflectance_percent": 43}, "interband_ε2": {"0.5 eV": 22, "0.75 eV": 23, "1 eV": 25, "1.25 eV": 21, "1.5 eV": 17, "2 eV": 15, "3 eV": 17, "5 eV": 7.7}, "colour_CIELAB": {"L*": 73, "a*": -1, "b*": -3, "C*": 3}, "sunlight_absorbed_by_an_opaque_piece_percent": 52, "daylight_through_a_10_nm_film_percent": 26, "width_of_hyperbolic_range_eV": 0.0, "absorption_of_a_small_sphere_in_water_um2_per_um3": {"400 to 700 nm": 11, "700 to 1350 nm": 5.5}, "mean_interband_ε2_from_800_to_2500_nm": 22}, "structure": {"cell": {"a": 3.799, "c": 6.161}, "sites": [["Zr", "1a", 0, 0, 0], ["Cu", "2d", "1/3", "2/3", 0.3614], ["P", "2d", "1/3", "2/3", 0.748]], "relaxed_in": "r²SCAN", "starting_structure": "a calculated one from the Materials Project"}, "ground_state": {"method": "r²SCAN", "program": "dft", "energy_above_hull_meV_per_atom": 0, "magnetic_order": "none"}, "notes_on_the_results": {"notes": ["The free electrons' plasma energy is 2.74 eV (2.5 across c and 3.2 along c). The plasmon is given for light polarised along c, where the crystal conducts best. That polarisation's ε₁ first rises through zero at 0.71 eV, but with an ε₂ of 28 that is too damped to count as a plasmon. The lowest zero that is sharp, or has little loss, is the plasmon at 19.11 eV.", "Up to 8 eV, the mean ε₂ of the transitions between bands has local peaks of 26 at 0.9 eV and 18 at 2.7 eV. For light polarised along c, the ε₂ of the transitions between bands is already over 1 at 0.3 eV, the lowest energy that is looked at, so no onset is given. A clear window, in which it stays under 1 just above the plasmon, is looked for only where the plasmon lies under 5 eV.", "At 633 nm, depending on the polarisation, it reflects 46% across c and 38% along c, a contrast of 8 points.", "The absorption of a small sphere of it in water has no strong, clear peak between 0.5 and 5 eV, but rises to 57 μm² per μm³ by 5 eV. The sphere's plasmon needs ε₁ near −3.5 and a small ε₂.", "From 4.51 eV to 5.33 eV, ε₁ is negative for one polarisation and positive for another, and that is the widest of several such stretches. But to count as hyperbolic it has to be larger in size than ε₂ in both, and no such range is 0.05 eV wide. Within that stretch it comes nearest at 5.06 eV, where ε is 1.2 + 7.5i across c and −1.3 + 8.0i along c."]}, "run_times": {"this_property": ["r²SCAN single point with independent-particle optics (5 atoms, 972 k-points, 29 empty bands): 3.8 min on 4 vCPUs (AMD EPYC)."]}}